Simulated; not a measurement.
{"formula": "Cs4MnSb2Br12", "space_group": "R-3m", "property": "band gap", "method": {"name": "HSE06, without phonons or spin–orbit coupling, but for the values that name the coupling", "program": "dft", "known_error": "We have no test on such magnets, and in our tests on 44 magnetic insulators of 3d metals HSE06 missed the measured gap by 0.7 eV on average."}, "notes": ["Excitations within a partly filled d shell can absorb light far below this gap.", "That is with the moments along c, and is only an estimate, since a magnet's band edges may be other states in the two methods.", "The remaining notes are on the crystal's structure and ground state.", "r²SCAN+U+rVV10 can choose the wrong magnetic order, or give one to a crystal that really has none."], "structure": {"cell": {"a": 7.791, "c": 38.227}, "sites": [["Cs", "6c", 0, 0, 0.1233], ["Cs", "6c", 0, 0, 0.3738], ["Mn", "3a", 0, 0, 0], ["Sb", "6c", 0, 0, 0.2449], ["Br", "18h", 0.1606, 0.8394, 0.9597], ["Br", "18h", 0.1648, 0.8352, 0.2071]], "relaxed_in": "r²SCAN+U+rVV10 (U = 1.7 eV on Mn)", "starting_structure": "a guess, made by putting other elements into another crystal's structure, and relaxing or resizing it with learned potentials"}, "values": {"band_gap_eV": 2.66, "gap_type": null, "least_direct_gap_eV": null, "band_gap_with_spin_orbit_eV": 2.6, "sizes_of_the_largest_moments_within_atomic_spheres_μB": {"Mn": 4.51}}, "ground_state": {"method": "r²SCAN+U+rVV10", "program": "dft", "energy_above_hull_meV_per_atom": 5, "band_gap_eV": 2.22, "band_gap_with_spin_orbit_eV": 2.16, "magnetic_order": "antiferromagnetic"}, "notes_on_the_results": {"notes": ["Whether the gap is direct is left open, since the calculated cell, of 38 atoms, is nearly 4 copies of a smaller one, whose bands it folds together.", "The gap with spin–orbit coupling is HSE06's, less the 0.06 eV that the coupling takes from the gap in r²SCAN+U+rVV10 on this structure.", "The remaining notes are on the crystal's structure and ground state.", "The spins lie 7.8 Å or more apart and hardly couple, so they would be paramagnetic at all but the lowest temperatures."]}, "run_times": {"this_property": ["HSE06 single point with band energies (38 atoms, 6 k-points, bands at 4 k-points, spin-polarised): 1.9 min on 32 vCPUs (Intel Xeon).", "PBEsol+U single point (38 atoms, 4 k-points, spin-polarised): 22 s on 4 vCPUs (Intel Xeon).", "HSE06 single point (38 atoms, 6 k-points, spin-polarised): 56 s on 32 vCPUs (Intel Xeon).", "Together these used 93 vCPU-minutes."]}}